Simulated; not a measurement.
{"formula": "YPt9Sn2", "space_group": "P4/mmm", "property": "electric field gradients and quadrupole couplings", "method": {"name": "r²SCAN", "program": "dft", "known_error": "These runs use's own PAW data, which differ from the ground state's."}, "notes": ["The gradients are for atoms at rest. Vzz is the tensor's principal value of largest size. A site's number counts its element's sites in the structure's order.", "Spin–orbit coupling is left out, which can move the gradients at and beside Pt and Sn. In our tests it moved some heavy elements' by next to nothing, and Bi's in Bi₂Se₃ by over half."], "caution": "Some of these results are doubtful; see the notes after them.", "structure": {"cell": {"a": 4.053, "c": 12.121}, "sites": [["Y", "1a", 0, 0, 0], ["Pt", "1c", 0.5, 0.5, 0], ["Pt", "2e", 0, 0.5, 0.5], ["Pt", "2h", 0.5, 0.5, 0.337], ["Pt", "4i", 0, 0.5, 0.1719], ["Sn", "2g", 0, 0, 0.3341]], "relaxed_in": "r²SCAN", "starting_structure": "a calculated one from the Alexandria database"}, "values": {"sites": {"Y": {"Vzz_1e21_V_per_m2": 0.67, "asymmetry": 0.0}, "Pt1": {"Vzz_1e21_V_per_m2": -12.9, "asymmetry": 0.0, "Vzz_axis": "along c"}, "Pt2": {"Vzz_1e21_V_per_m2": -15.8, "asymmetry": 0.01, "Vzz_axis": "at right angles to c"}, "Pt3": {"Vzz_1e21_V_per_m2": -15.4, "asymmetry": 0.0, "Vzz_axis": "along c"}, "Pt4": {"Vzz_1e21_V_per_m2": -12.1, "asymmetry": 0.03, "Vzz_axis": "at right angles to c"}, "Sn": {"Vzz_1e21_V_per_m2": -0.47, "asymmetry": 0.0}}}, "ground_state": {"method": "r²SCAN", "program": "dft", "energy_above_hull_meV_per_atom": 2, "magnetic_order": "none"}, "notes_on_the_results": {"notes": ["By Löwdin's projections in the DFT code, Pt1's d orbitals hold 9.02 electrons, and dxy + dx²−y² − (dxz + dyz)/2 − dz² is +0.05, with z along the axis of Vzz; Pt2's d orbitals hold 9.06 electrons, and dxy + dx²−y² − (dxz + dyz)/2 − dz² is +0.02, with z along the axis of Vzz; Pt3's d orbitals hold 9.06 electrons, and dxy + dx²−y² − (dxz + dyz)/2 − dz² is +0.02, with z along the axis of Vzz. These counts move charge from anions to cations, so they compare only between sites with like neighbours, and to about 0.03 electron. A positive imbalance makes Vzz more positive, but uneven p orbitals, which aren't counted, often outweigh it.", "The gradient at Pt1, Pt2, Pt3 and Pt4 is what is left of large parts that cancel.", "At Y and Sn, a coarser mesh of k-points may change the gradient by up to a quarter, or by 0.04 × 10²¹ V/m² where it is small.", "We haven't compared a gradient at Pt1, Pt2, Pt3 and Pt4 with measurement, so the known error doesn't cover it."]}, "run_times": {"this_property": ["r²SCAN single point with electric field gradients (12 atoms, 968 k-points): 55 s on 4 vCPUs (Intel Xeon).", "r²SCAN single point with electric field gradients on a coarser k-mesh as a check (12 atoms, 432 k-points): 37 s on 4 vCPUs (Intel Xeon).", "r²SCAN single point (12 atoms, 432 k-points): 40 s on 4 vCPUs (AMD EPYC).", "Together these used 8.8 vCPU-minutes."]}}